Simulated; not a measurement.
{"formula": "C15H12BrN3O", "space_group": "P2_1", "property": "relaxed structure and formation energy", "method": {"name": "r²SCAN+rVV10", "program": "dft", "known_error": "On molecular and organic crystals with hydrogen in our tests, none with a Hubbard U, it put 14 formation energies 0.1 eV per atom below their measured enthalpies, and made volumes 5% too small, on average. Its competing phases and elements may have used any of our builds. Put on one zero, their energies agreed within 0.13 meV per atom in nine of ten, but about one magnetic run in fifty ended in another state."}, "notes": ["The hull is built from a list of measured and predicted phases of these elements, in the same method. Most of those were relaxed by a learned potential and then loosely by DFT, which in a few left the potential's cell as it was.", "The formation energy leaves out zero-point energy, which matters with so much hydrogen.", "The cohesive energy is relative to free atoms, and not to free molecules.", "An organic compound can lie far above the hull and still keep, since its bonds change only over high barriers.", "The groups are judged by their atoms' distances, and leave out bonds to metals.", "A label such as C1 counts that element's sites, in the structure's order.", "The formation energy is relative to graphite, H₂ molecules, O₂ molecules, N₂ molecules and solid Br₂.", "Our list of phases has no other structure of this formula, so none was compared.", "In a crystal of molecules, the gap in r²SCAN+rVV10 was typically 35 to 45% narrower than by G₀W₀ in our tests."], "structure": {"cell": {"a": 7.221, "b": 5.509, "c": 16.298, "beta": 89.91}, "sites": [["C", "2a", 0.1345, -0.0189, 0.418], ["C", "2a", 0.1681, 0.39, 0.9609], ["C", "2a", 0.1764, 0.0394, 0.4988], ["C", "2a", 0.1882, 0.1334, 0.3544], ["C", "2a", 0.1965, 0.425, 0.0442], ["C", "2a", 0.2229, 0.5664, 0.9049], ["C", "2a", 0.2465, 0.5, 0.2232], ["C", "2a", 0.2712, 0.2533, 0.5157], ["C", "2a", 0.2796, 0.6386, 0.0725], ["C", "2a", 0.283, 0.3486, 0.3708], ["C", "2a", 0.307, 0.6914, 0.1608], ["C", "2a", 0.3074, 0.7787, 0.9324], ["C", "2a", 0.3233, 0.4073, 0.4522], ["C", "2a", 0.3356, 0.8145, 0.0156], ["C", "2a", 0.3525, 0.5126, 0.3035], ["H", "2a", 0.0596, 0.816, 0.4042], ["H", "2a", 0.1033, 0.2245, 0.9396], ["H", "2a", 0.1335, 0.9193, 0.5482], ["H", "2a", 0.1509, 0.2851, 0.0864], ["H", "2a", 0.1547, 0.0818, 0.292], ["H", "2a", 0.2008, 0.5371, 0.8399], ["H", "2a", 0.2492, 0.3168, 0.1983], ["H", "2a", 0.3025, 0.3024, 0.5786], ["H", "2a", 0.3565, 0.7007, 0.3243], ["H", "2a", 0.3503, 0.9161, 0.8887], ["H", "2a", 0.3957, 0.5748, 0.4659], ["H", "2a", 0.4011, 0.9784, 0.0379], ["O", "2a", 0.3693, 0.8846, 0.1846], ["N", "2a", 0.3208, 0.5749, 0.6925], ["N", "2a", 0.3928, 0.7542, 0.7045], ["N", "2a", 0.4495, 0.9592, 0.7196], ["Br", "2a", 0.0186, 0.0782, 0.759]], "relaxed_in": "r²SCAN+rVV10", "before_relaxation": {"source": "a measured one from the Crystallography Open Database", "space_group": "P2_1", "cell": {"a": 7.445, "b": 5.72, "c": 16.498, "beta": 90.35}, "sites": [["C", "2a", 0.1438, 0, 0.4216], ["C", "2a", 0.1735, 0.3744, 0.9623], ["C", "2a", 0.1841, 0.0692, 0.4994], ["C", "2a", 0.1954, 0.1401, 0.3558], ["C", "2a", 0.1953, 0.4132, 0.0449], ["C", "2a", 0.2302, 0.5431, 0.9076], ["C", "2a", 0.2351, 0.4941, 0.2233], ["C", "2a", 0.2713, 0.2729, 0.513], ["C", "2a", 0.2715, 0.6188, 0.073], ["C", "2a", 0.2835, 0.3488, 0.3694], ["C", "2a", 0.2925, 0.6771, 0.1598], ["C", "2a", 0.307, 0.7439, 0.9345], ["C", "2a", 0.3214, 0.4155, 0.4491], ["C", "2a", 0.3283, 0.7856, 0.0169], ["C", "2a", 0.3473, 0.5042, 0.3008], ["H", "2a", 0.0825, 0.8606, 0.4126], ["H", "2a", 0.1214, 0.2364, 0.9437], ["H", "2a", 0.1511, 0.9756, 0.5429], ["H", "2a", 0.1582, 0.3, 0.0817], ["H", "2a", 0.1702, 0.0922, 0.3031], ["H", "2a", 0.2155, 0.5183, 0.8523], ["H", "2a", 0.2423, 0.3371, 0.1998], ["H", "2a", 0.2981, 0.3178, 0.5658], ["H", "2a", 0.3451, 0.666, 0.3203], ["H", "2a", 0.3458, 0.8549, 0.8974], ["H", "2a", 0.3803, 0.5559, 0.4594], ["H", "2a", 0.3803, 0.9243, 0.0347], ["O", "2a", 0.3474, 0.8651, 0.1832], ["N", "2a", 0.339, 0.5906, 0.6941], ["N", "2a", 0.4083, 0.7594, 0.7072], ["N", "2a", 0.4627, 0.9497, 0.7238], ["Br", "2a", 0.0173, 0.0729, 0.755]]}}, "values": {"formation_energy_eV_per_atom": 0.021, "energy_above_hull_meV_per_atom": 327, "cohesive_energy_eV_per_atom": 5.05, "band_gap_eV": 2.93, "gap_is_direct": true, "least_direct_gap_eV": 2.93, "density_g_per_cm3": 1.69, "volume_Å3_per_atom": 10.13, "magnetic_order": "none", "covalent_groups_of_non_metals_per_formula_unit": {"C15H12BrN3O": 1}, "dimensions_of_bonding": 0, "is_polar": true, "nearest_neighbours_Å": {"C–H": 1.08, "N–N": 1.13, "C–O": 1.22, "C–C": 1.38, "C–Br": 1.98}, "neighbours": {"C1, C2, C3, C4, C5, C6, C8, C12, C13 and C14": "1 H at 1.08 to 1.09 Å and 2 C at 1.38 to 1.40 Å (C–C–C 119 to 121°)", "C7": "1 H at 1.09 Å, 2 C at 1.52 and 1.53 Å (C–C–C 113°) and 1 Br at 1.98 Å", "C9 and C10": "3 C at 1.39 to 1.51 Å", "C11": "1 O at 1.22 Å and 2 C at 1.48 and 1.53 Å", "C15": "1 H at 1.09 Å, 2 C at 1.51 and 1.52 Å and 1 N at 1.51 Å", "H1, H2, H3, H4, H5, H6, H7, H8, H9, H10, H11 and H12": "1 C at 1.08 to 1.09 Å", "O": "1 C at 1.22 Å", "N1": "1 N at 1.13 Å", "N2": "2 N at 1.13 and 1.23 Å (172° apart)", "N3": "1 N at 1.23 Å and 1 C at 1.51 Å (N–N–C 116°)", "Br": "1 C at 1.98 Å"}, "lowest_mixture_of_other_formulas": [{"formula": "C", "share_of_atoms": 0.469}, {"formula": "NH3·H2O", "space_group": "Pbca", "share_of_atoms": 0.219, "formation_energy_eV_per_atom": -0.675}, {"formula": "NH4Br", "space_group": "P-43m", "share_of_atoms": 0.188, "formation_energy_eV_per_atom": -0.6, "structure_is_from": "the Materials Project"}, {"formula": "NH3", "space_group": "P2_13", "share_of_atoms": 0.125, "formation_energy_eV_per_atom": -0.365, "structure_is_from": "the Materials Project"}], "energy_above_that_mixture_meV_per_atom": 327}, "measured": ["Measured at 294 K: a = 7.445 Å, b = 5.720 Å, c = 16.498 Å and β = 90.35° (Zhou et al., Journal of the American Chemical Society, 2017; COD 4126415). The relaxed volume is 7.7% smaller. In the measured cell, the relaxed fractional coordinates put every atom but H within 0.21 Å of its measured place, and every H within 0.39 Å. A measured place of H is often rough, above all where it was found with X-rays, which hardly see H and put it too near the atom that it is bonded to. One N atom's nearest N in the measured crystal lies at 1.19 Å, and in the relaxed one those two lie 1.23 Å apart. Either the calculation or the measurement may be at fault, since published coordinates are often much less sure than the cell."], "notes_on_the_results": {"notes": ["DFT reaches this structure both by itself and after a learned potential has taken the relaxation's first steps. No distortion of lower symmetry was looked for, except any that an order of spins or orbitals brings, so the crystal may be unstable against one.", "Its volume ends 8% smaller than in the measured structure from which it began. The calculation leaves out thermal and zero-point expansion.", "The strongest bonds, judged by their lengths, form separate C₁₅H₁₂ON₃Br groups, and the shortest contact between those is H–N at 2.39 Å. Between atoms other than H it is O–N at 3.18 Å.", "No moments survive from a start with parallel spins.", "The band gap is direct, at a point near k = (0.03, 0.46, 0.45). The conduction bands are as low at a point near k = (0.03, 0.46, 0.11), to within 0.01 eV. Here k is in the reciprocal axes of the conventional cell."]}, "run_times": {"relaxation_and_ground_state": ["The learned potential PET-MAD, first guess at the structure, which DFT may not use (64 atoms): 50 s on 4 vCPUs (AMD EPYC).", "r²SCAN+rVV10 single point, 2 runs (64 atoms, 12 k-points, spin-polarised): 16 to 19 s each on 16 vCPUs.", "r²SCAN+rVV10 relaxation, 3 runs (64 atoms): from 19 s (72 k-points, 2 steps) to 69 s (12 k-points, 15 steps) on 16 vCPUs, summing to 1.8 min.", "r²SCAN+rVV10 single point with band energies, 3 runs (64 atoms, 18 k-points): from 31 s (bands at 57 k-points) to 44 s (bands at 24 k-points) on 16 vCPUs, summing to 2.0 min.", "Together these used 73 vCPU-minutes."]}}